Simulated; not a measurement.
{"stack_from_the_bottom_up": "CoSi(001) | about 10 Å of melt-quenched TiN | CoSi(001)", "subject": "The electrical resistance and the adhesion of a thin melt-quenched film between two conductors, as at the floor of a via in a chip's wiring.", "series": ["Conductors on both sides of about 10 Å of melt-quenched TiN (what changes is the conductor)", "Liners between two crystals of CoSi(001) (what changes is the liner, which is one sheet, a film of about 1 nm, or a few such films)"], "method": {"structure": "Plane-wave PAW r²SCAN in our DFT code, at 0 K, with a smooth cutoff centred on 510 eV and no spin–orbit coupling. The slab has 230 atoms and 77 Å², with vacuum beyond it and a dipole correction. Its crystals share one plane lattice, at which each bulk was relaxed along the normal. Each lead's outer planes keep that bulk's spacing, and the upper ones move as one block. The rest was relaxed with 12 k-points in the plane and 0.2 eV of Gaussian smearing, with spin. The samples were first relaxed without spin.", "search": "The film's atoms were placed at random and heated to 4750 K between frozen leads, at a chosen density, on the learned potential PET-MAD-XS. It was cooled at once or within up to 7 ps (with every mass set to 40 u), and then briefly warmed to 700 K with the leads and its thickness free. Of 45 such quenches, PET-MAD picked the lowest that kept both leads whole and were nowhere much ordered, or else the least ordered. r²SCAN relaxed 3, which can order one further, and its lowest is given. So they're small samples of a very fast quench, chosen against order, and neither the film's lowest form nor a deposited film.", "resistance": "Landauer transmission at zero bias between two semi-infinite perfect crystals, from plane-wave PAW DFT in our DFT code, in r²SCAN, PBEsol and LDA, all on one structure. The junction's potential comes from a slab of 406 atoms, with about 15 Å or more of each crystal, k-points that span 38 Å or more, Fermi–Dirac occupations at 300 K and no search for lower electronic states. Each crystal's potential comes from a bulk run of its own. The plane waves fade out smoothly around 510 eV in r²SCAN, 480 eV in PBEsol and 510 eV in LDA. The conductance per area, G, is averaged over the electrons' energies at 300 K, with the atoms at rest, and is summed over 74 inequivalent k-points in r²SCAN, on a fixed mesh of 12×12. With G₁ and G₂ the perfect crystals' ballistic conductances, the specific resistance is 1/G − (1/G₁ + 1/G₂)/2, a formula that takes the arriving electrons' directions to be randomised. G is both spins' sum, as if they mixed freely in the crystals. 1 fΩ m² is 10⁻¹⁵ Ω m².", "adhesion": "The stack is parted at the weakest rigid cut that was found, which may run through the film, along one of its faces or just inside a lead. The rigid work of separation leaves each half's atoms as they were. The potentials ranked 67 partings, and r²SCAN their best 3. The relaxed work is the same cut's, and is lowered by any energy that the quenched film frees by rearranging, so that cut or another may relax to much less. The whole film is also parted rigidly from each lead, which strips off any of its light atoms that have bonded to that lead, and can leave one with no neighbour. Each half keeps the stack's plane lattice, and for the relaxed work was shaken and relaxed by r²SCAN, with no search for reconstructions. The energies are single points with 24 k-points and 0.15 eV of smearing, extrapolated to none, each with a search for lower electronic states, which tries other magnetic orders in r²SCAN only. PBEsol and RPBE use r²SCAN's structures, scaled evenly to their own mean volume of the two leads."}, "checks_and_errors": {"resistance": "This method missed its lab check. On sharp joins of 27 pairs of elemental metals, the main method differed from the resistances measured in cold, mostly sputtered multilayers by a factor of 1.8 on average, with 16 too high, and several off by over threefold. A magnet counted by a quarter of the sum of its two spins' resistances. Without the 4 pairs that mix most in those samples the mean factor was 1.6. Where two pairs' measurements differ by over 75%, it ordered them rightly 83% of the time. Through a layer of h-BN it was many orders of magnitude under the one measurement, whose transferred sheet may not have been in clean contact. We found no usable measurement for a conducting liner, a residue or a compound's join. As a second code, SIESTA with TBtrans repeated 88 of our smaller junctions in PBEsol, on the same structures and by the same formula. Of those, 53 had a liner or residue, and 81 were drawn at random. It gave no result on 2 more. It hadn't finished 2 more. Our DFT code's whole resistance differed from SIESTA's by a median 1.9%, and by at most 17%.", "adhesion": "Works of adhesion missed our lab check, on 12 similar pairs, nearly all with Cu. Clean cells at 0 K differed from the measurements, most of which were made hot, by 99% of their size on average (10 too high).", "our_tests_of_these_stacks": "In 12 stacks without a quenched film, longer leads with refined k-points moved the resistance by under 4%, but by 9% through graphene, and in eight denser k-points moved the work by under 1%. The other samples show how much the arrangement matters. No wider repeat or slower quench was tried.", "limits": "Each sample is one small periodic patch, whose atoms are at rest. Semilocal functionals can make an oxide or a nitride conduct too well."}, "layers_in_r²SCAN": {"lower CoSi": {"crystal": "B20", "surface_cells": 4, "principal_strains_in_the_plane_percent": [0.0, 0.0], "strain_along_the_normal_percent": 0.0}, "TiN": {"atoms": {"Ti": 35, "N": 35}, "atoms_per_nm2": 91.1, "range_of_their_heights_A": 8.99}, "upper CoSi": {"crystal": "B20", "surface_cells": 4, "principal_strains_in_the_plane_percent": [0.0, 0.0], "strain_along_the_normal_percent": 0.0, "least_angle_between_its_closest_rows_and_those_of_the_crystal_below_deg": 0}}, "resistance": {"by_method": {"PBEsol": {"specific_resistance_fOhm_m2": 56.3, "conductance_per_fOhm_m2": 0.01435, "perfect_crystal's_ballistic_conductance_per_fOhm_m2": 0.0749, "percent_of_channels_reflected": 80.8, "specific_resistance_by_spin_fOhm_m2": {"up": 115, "down": 115}, "program's_estimate_of_the_k_sum's_error_in_the_conductance_percent": 0.9}, "LDA": {"specific_resistance_fOhm_m2": 54.8, "conductance_per_fOhm_m2": 0.01479, "perfect_crystal's_ballistic_conductance_per_fOhm_m2": 0.0781, "percent_of_channels_reflected": 81.0, "specific_resistance_by_spin_fOhm_m2": {"up": 112, "down": 112}, "program's_estimate_of_the_k_sum's_error_in_the_conductance_percent": 0.8}}, "range_across_methods_as_percent_of_their_mean": 55.1, "what_it_adds_to_a_via_of_10_by_10_nm_in_r²SCAN_ohm": 921, "spin": "r²SCAN's resistance is with spin, and with moments of up to 0.6 μB at or near the film. Without spin the same structure has 66.1 fΩ m² (28% less), though that slab has about 15 Å of each crystal, k-points that span 57 Å and Fermi–Dirac occupations at 300 K. PBEsol and LDA lost those moments, which may be an artefact of r²SCAN, so the value without spin is the one to compare across methods.", "r²SCAN_without_spin": {"specific_resistance_fOhm_m2": 66.1, "conductance_per_fOhm_m2": 0.0123, "perfect_crystal's_ballistic_conductance_per_fOhm_m2": 0.0657, "percent_of_channels_reflected": 81.3, "change_in_the_resistance_on_every_other_k_point_percent": -2.2, "doubts": ["In r²SCAN: the program recommends a higher cutoff, though in four stacks with CoSi one that was 1.6 times as high changed PBEsol's resistance by under 0.3%.", "Some of these results are doubtful; see the notes after them."], "notes_on_the_results": {"doubts": ["In r²SCAN: a crystal has few channels. "]}}}, "adhesion": {"the weakest cut": {"rigid_work_of_separation_J_m2": {"r²SCAN": 3.35, "PBEsol": 3.74, "RPBE": 2.87}, "relaxed_work_of_separation_J_m2": {"r²SCAN": 2.3, "PBEsol": 2.61, "RPBE": 1.79}, "where": "The cut parts the whole film cleanly from the upper lead.", "work_functions_of_the_relaxed_faces_in_r²SCAN_eV": {"lower half": 3.63, "upper half": 4.64}}, "lower CoSi | TiN": {"rigid_work_of_parting_the_whole_film_from_that_lead_J_m2": {"r²SCAN": 3.4, "PBEsol": 3.84, "RPBE": 2.92}}, "TiN | upper CoSi": {"rigid_work_of_parting_the_whole_film_from_that_lead_J_m2": {"r²SCAN": 3.35, "PBEsol": 3.74, "RPBE": 2.87}}}, "other_samples": [{"r²SCAN_energy_over_the_given_form_J_m2": 0.363, "doubts": ["In r²SCAN: the program recommends a higher cutoff, though in four stacks with CoSi one that was 1.6 times as high changed PBEsol's resistance by under 0.3%.", "Some of these results are doubtful; see the notes after them."], "r²SCAN_rigid_work_of_separation_J_m2": 3.31, "r²SCAN_relaxed_work_of_separation_J_m2": 2.13, "notes": ["The film is disordered, apart from any layering.", "The cut parts the whole film cleanly from the upper lead.", "As the halves relaxed, 7 of the film's 70 atoms moved by over 0.5 Å, and the furthest went 0.7 Å."], "notes_on_the_results": {"doubts": ["In r²SCAN: a crystal has few channels. "]}}, {"r²SCAN_energy_over_the_given_form_J_m2": 0.438, "doubts": ["In r²SCAN: the program recommends a higher cutoff, though in four stacks with CoSi one that was 1.6 times as high changed PBEsol's resistance by under 0.3%.", "Some of these results are doubtful; see the notes after them."], "r²SCAN_rigid_work_of_separation_J_m2": 3.04, "r²SCAN_relaxed_work_of_separation_J_m2": 2.38, "notes": ["The film is disordered, apart from any layering.", "The cut parts the whole film cleanly from the lower lead.", "As the halves relaxed, none of the film's 70 atoms moved by over 0.5 Å, and the furthest went 0.3 Å."], "notes_on_the_results": {"doubts": ["In r²SCAN: a crystal has few channels. "]}}], "with_copper_for_comparison": {"Cu(111) | about 10 Å of melt-quenched TiN | Cu(111)": {"specific_resistance_fOhm_m2": {"r²SCAN": 4.5, "PBEsol": 4.15, "LAK": 4.62}, "rigid_work_of_separation_J_m2": {"r²SCAN": 2.14, "PBEsol": 2.34, "RPBE": 1.53}, "notes": ["The cut parts the whole film cleanly from the lower lead."]}}, "bonds_and_charges_in_r²SCAN": {"TiN": {"its_atoms": {"N": {"atoms": 35, "mean_bader_charge_e": -1.69, "mean_hirshfeld_moment_muB": 0.0}, "Ti": {"atoms": 35, "mean_bader_charge_e": 1.78, "mean_hirshfeld_moment_muB": 0.0}}, "their_neighbours": {"N-N": {"shortest_A": 2.45}, "N-Si": {"shortest_A": 1.84, "within_2.18_A": {"for_each_atom": 0.1, "mean_A": 1.85}}, "N-Ti": {"shortest_A": 1.89, "within_2.59_A": {"for_each_atom": 4.5, "mean_A": 2.08}}, "N-Co": {"shortest_A": 1.89, "within_2.41_A": {"for_each_atom": 0.1, "mean_A": 1.97}}, "Ti-N": {"shortest_A": 1.89, "within_2.59_A": {"for_each_atom": 4.5, "mean_A": 2.08}}, "Ti-Si": {"shortest_A": 2.47, "within_3.07_A": {"for_each_atom": 0.7, "mean_A": 2.77}}, "Ti-Ti": {"shortest_A": 2.63, "within_3.48_A": {"for_each_atom": 7.2, "mean_A": 3.04}}, "Ti-Co": {"shortest_A": 2.25, "within_3.3_A": {"for_each_atom": 0.9, "mean_A": 2.84}}}, "the_leads'_atoms_that_it_touches_beyond_that_range": {"Co": {"atoms": 15, "mean_bader_charge_e": -0.54, "mean_hirshfeld_moment_muB": -0.02}, "Si": {"atoms": 13, "mean_bader_charge_e": 0.29, "mean_hirshfeld_moment_muB": 0.0}}}, "the leads' deeper relaxed planes": {"lower CoSi": {"Co": {"atoms": 16, "mean_bader_charge_e": -0.51, "mean_hirshfeld_moment_muB": 0.02}, "Si": {"atoms": 16, "mean_bader_charge_e": 0.52, "mean_hirshfeld_moment_muB": 0.0}}, "upper CoSi": {"Co": {"atoms": 16, "mean_bader_charge_e": -0.51, "mean_hirshfeld_moment_muB": 0.02}, "Si": {"atoms": 16, "mean_bader_charge_e": 0.52, "mean_hirshfeld_moment_muB": 0.0}}}, "net_bader_charge_e_per_nm2": {"lower CoSi": -1.5, "TiN": 4.1, "upper CoSi": -2.6}}, "notes": ["The film is partly ordered: in its most ordered slice of 16 heavy atoms, the strongest Bragg peak off the normal has 0.87 of a lattice's amplitude, against 0.70 for random places.", "Of its 35 N atoms, the lower lead bonds to 4 and the upper to 3.", "As the halves relaxed, 3 of the film's 70 atoms moved by over 0.5 Å, and the furthest went 1.0 Å.", "In r²SCAN, PBEsol and LDA: a crystal has few channels. ", "In r²SCAN, PBEsol and LDA: the program recommends a higher cutoff, though in four stacks with CoSi one that was 1.6 times as high changed PBEsol's resistance by under 0.3%.", "In PBEsol and LDA: some or all of the moments that the run started with faded.", "The largest moment between the leads is 0.6 μB in r²SCAN, 0.0 μB in PBEsol and 0.0 μB in LDA.", "r²SCAN found moments of up to 1.1 μB in the stack, 1.1 μB in the lower half, 1.1 μB in the upper half, 1.1 μB in the rigid lower half and 1.2 μB in the rigid upper half, counting the slab's far faces.", "RPBE found moments of up to 0.6 μB in the stack, 0.9 μB in the lower half, 0.6 μB in the upper half, 0.8 μB in the rigid lower half and 0.7 μB in the rigid upper half, counting the slab's far faces.", "PBEsol found moments of up to 0.8 μB in the lower half and 0.7 μB in the rigid lower half, counting the slab's far faces."], "structure": {"about": "The relaxed slab. Its first 32 atoms and its next 32 are perfect crystal, which the lower and the upper lead continue.", "cell_A": [[8.7648, 0.0, 0.0], [0.0, 8.7648, 0.0], [0.0, 0.0, 45.0]], "atoms_A": [["Co", 3.106, 2.191, 9.606], ["Co", 3.106, 6.574, 9.606], ["Co", 7.488, 2.191, 9.606], ["Co", 7.488, 6.574, 9.606], ["Si", 2.238, 0.047, 9.559], ["Si", 2.238, 4.429, 9.559], ["Si", 6.621, 0.047, 9.559], ["Si", 6.621, 4.429, 9.559], ["Si", 0.868, 2.238, 8.738], ["Si", 0.868, 6.621, 8.738], ["Si", 5.25, 2.238, 8.738], ["Si", 5.25, 6.621, 8.738], ["Co", 0.0, 0.0, 8.691], ["Co", 0.0, 4.382, 8.691], ["Co", 4.382, 0.0, 8.691], ["Co", 4.382, 4.382, 8.691], ["Co", 2.191, 0.915, 7.415], ["Co", 2.191, 5.297, 7.415], ["Co", 6.574, 0.915, 7.415], ["Co", 6.574, 5.297, 7.415], ["Si", 3.059, 3.059, 7.368], ["Si", 3.059, 7.441, 7.368], ["Si", 7.441, 3.059, 7.368], ["Si", 7.441, 7.441, 7.368], ["Si", 0.047, 0.868, 6.547], ["Si", 0.047, 5.25, 6.547], ["Si", 4.429, 0.868, 6.547], ["Si", 4.429, 5.25, 6.547], ["Co", 0.915, 3.106, 6.5], ["Co", 0.915, 7.488, 6.5], ["Co", 5.297, 3.106, 6.5], ["Co", 5.297, 7.488, 6.5], ["Co", 1.976, 6.492, 34.702], ["Co", 1.976, 2.11, 34.702], ["Co", 6.359, 6.492, 34.702], ["Co", 6.359, 2.11, 34.702], ["Si", 1.109, 4.254, 34.749], ["Si", 1.109, 8.637, 34.749], ["Si", 5.491, 4.254, 34.749], ["Si", 5.491, 8.637, 34.749], ["Si", 4.12, 6.445, 35.569], ["Si", 4.12, 2.063, 35.569], ["Si", 8.503, 6.445, 35.569], ["Si", 8.503, 2.063, 35.569], ["Co", 3.253, 4.301, 35.616], ["Co", 3.253, 8.684, 35.616], ["Co", 7.635, 4.301, 35.616], ["Co", 7.635, 8.684, 35.616], ["Co", 1.062, 3.387, 36.893], ["Co", 1.062, 7.769, 36.893], ["Co", 5.444, 3.387, 36.893], ["Co", 5.444, 7.769, 36.893], ["Si", 1.929, 5.625, 36.94], ["Si", 1.929, 1.243, 36.94], ["Si", 6.311, 5.625, 36.94], ["Si", 6.311, 1.243, 36.94], ["Si", 3.3, 3.434, 37.76], ["Si", 3.3, 7.816, 37.76], ["Si", 7.682, 3.434, 37.76], ["Si", 7.682, 7.816, 37.76], ["Co", 4.167, 5.578, 37.807], ["Co", 4.167, 1.195, 37.807], ["Co", 8.55, 5.578, 37.807], ["Co", 8.55, 1.195, 37.807], ["Co", 2.288, 0.943, 16.161], ["Co", 2.136, 5.213, 16.288], ["Co", 6.569, 0.988, 16.068], ["Co", 6.604, 5.34, 16.205], ["Si", 3.104, 3.042, 15.973], ["Si", 3.11, 7.387, 16.261], ["Si", 7.516, 3.121, 16.318], ["Si", 7.478, 7.63, 16.132], ["Si", 0.042, 0.918, 15.457], ["Si", 0.054, 5.217, 15.331], ["Si", 4.452, 0.878, 15.259], ["Si", 4.445, 5.304, 15.441], ["Co", 0.914, 3.08, 15.201], ["Co", 0.935, 7.525, 15.339], ["Co", 5.358, 3.157, 15.294], ["Co", 5.296, 7.531, 15.255], ["Co", 3.096, 2.168, 13.918], ["Co", 3.084, 6.547, 14.057], ["Co", 7.505, 2.228, 13.991], ["Co", 7.505, 6.602, 14.041], ["Si", 2.239, 0.024, 13.96], ["Si", 2.233, 4.429, 13.952], ["Si", 6.624, 0.079, 13.93], ["Si", 6.627, 4.462, 13.981], ["Si", 0.855, 2.219, 13.105], ["Si", 0.875, 6.625, 13.156], ["Si", 5.275, 2.258, 13.145], ["Si", 5.244, 6.612, 13.153], ["Co", -0.005, -0.004, 13.092], ["Co", -0.008, 4.385, 13.089], ["Co", 4.375, 8.756, 13.062], ["Co", 4.375, 4.395, 13.111], ["Co", 2.186, 0.899, 11.793], ["Co", 2.191, 5.303, 11.807], ["Co", 6.574, 0.925, 11.792], ["Co", 6.578, 5.309, 11.814], ["Si", 3.057, 3.069, 11.749], ["Si", 3.053, 7.434, 11.764], ["Si", 7.439, 3.071, 11.756], ["Si", 7.44, 7.448, 11.764], ["Si", 0.045, 0.865, 10.945], ["Si", 0.049, 5.257, 10.947], ["Si", 4.432, 0.872, 10.941], ["Si", 4.431, 5.254, 10.955], ["Co", 0.909, 3.11, 10.886], ["Co", 0.912, 7.486, 10.895], ["Co", 5.294, 3.114, 10.896], ["Co", 5.295, 7.484, 10.897], ["Co", 1.062, 3.278, 28.315], ["Co", 1.093, 7.729, 28.077], ["Co", 5.42, 3.372, 28.208], ["Co", 5.516, 7.843, 27.972], ["Si", 1.905, 5.475, 28.062], ["Si", 2.008, 1.213, 28.205], ["Si", 6.328, 5.566, 28.166], ["Si", 6.35, 1.27, 28.138], ["Si", 3.271, 3.416, 28.983], ["Si", 3.318, 7.761, 28.831], ["Si", 7.636, 3.417, 28.865], ["Si", 7.671, 7.812, 28.871], ["Co", 4.122, 5.544, 29.036], ["Co", 4.187, 1.173, 29.017], ["Co", 8.544, 5.549, 29.035], ["Co", 8.536, 1.177, 29.051], ["Co", 1.982, 6.487, 30.255], ["Co", 1.991, 2.068, 30.377], ["Co", 6.35, 6.501, 30.278], ["Co", 6.36, 2.106, 30.347], ["Si", 1.086, 4.248, 30.399], ["Si", 1.12, 8.615, 30.322], ["Si", 5.49, 4.255, 30.365], ["Si", 5.514, 8.635, 30.297], ["Si", 4.116, 6.458, 31.156], ["Si", 4.139, 2.051, 31.173], ["Si", 8.495, 6.453, 31.14], ["Si", 8.503, 2.07, 31.178], ["Co", 3.231, 4.318, 31.242], ["Co", 3.259, 8.676, 31.199], ["Co", 7.616, 4.303, 31.237], ["Co", 7.628, 8.686, 31.209], ["Co", 1.064, 3.38, 32.524], ["Co", 1.065, 7.758, 32.49], ["Co", 5.437, 3.387, 32.512], ["Co", 5.447, 7.769, 32.486], ["Si", 1.922, 5.63, 32.55], ["Si", 1.932, 1.22, 32.559], ["Si", 6.307, 5.631, 32.54], ["Si", 6.312, 1.234, 32.55], ["Si", 3.303, 3.43, 33.37], ["Si", 3.304, 7.811, 33.351], ["Si", 7.68, 3.432, 33.366], ["Si", 7.684, 7.813, 33.351], ["Co", 4.168, 5.583, 33.413], ["Co", 4.17, 1.186, 33.42], ["Co", 8.545, 5.582, 33.41], ["Co", 8.549, 1.19, 33.419], ["N", 7.751, 2.519, 25.89], ["Ti", 2.088, 7.897, 22.695], ["N", 7.873, 5.236, 20.113], ["Ti", 7.914, 5.211, 23.673], ["Ti", 5.894, 2.343, 22.054], ["Ti", 7.627, 8.052, 23.118], ["Ti", 0.022, 1.001, 21.021], ["Ti", 6.485, 3.989, 25.975], ["Ti", 4.555, 1.366, 17.801], ["Ti", 1.92, 4.975, 22.896], ["N", 0.735, 6.936, 19.046], ["Ti", 4.717, 4.493, 23.55], ["Ti", 1.408, 2.648, 18.156], ["N", 2.019, 4.545, 18.129], ["Ti", 6.172, 4.275, 19.915], ["N", 5.099, 7.616, 25.985], ["N", 7.155, 6.568, 17.612], ["N", 3.266, 7.819, 20.918], ["N", 7.305, 2.526, 20.697], ["N", 7.589, 8.034, 21.119], ["N", 7.732, 0.307, 24.755], ["Ti", 3.281, 3.091, 26.312], ["Ti", 4.202, 4.27, 17.817], ["Ti", 4.043, 6.021, 21.226], ["N", 4.135, 1.628, 25.394], ["N", 2.655, 8.277, 24.612], ["N", 2.107, 5.158, 20.947], ["N", 4.598, 5.746, 19.168], ["N", 2.576, 0.952, 18.129], ["Ti", 2.626, 1.561, 23.981], ["Ti", 5.264, 8.63, 21.062], ["Ti", 4.173, 5.885, 26.602], ["N", 5.738, 0.019, 18.921], ["Ti", 4.807, 7.506, 23.944], ["N", 6.44, 6.493, 23.777], ["N", 4.264, 1.59, 20.95], ["Ti", 7.124, 7.04, 25.889], ["N", 5.334, 2.973, 18.627], ["N", 0.997, 0.847, 22.773], ["N", 1.435, 2.369, 25.208], ["Ti", 5.247, 7.069, 17.857], ["Ti", 0.226, 3.734, 20.907], ["N", 5.1, 4.252, 21.526], ["N", 1.562, 2.389, 20.274], ["N", 0.13, 7.746, 26.455], ["Ti", 2.722, 0.73, 20.109], ["Ti", 3.538, 0.021, 26.302], ["Ti", 6.058, 1.399, 24.761], ["Ti", 7.078, 1.821, 18.799], ["N", 3.111, 3.323, 23.097], ["N", 3.548, 6.125, 23.245], ["N", 0.57, 6.631, 23.184], ["Ti", 1.118, 8.386, 17.813], ["N", 8.225, 3.269, 18.009], ["Ti", 0.144, 0.957, 26.398], ["N", 2.217, 5.219, 26.245], ["Ti", 0.554, 3.878, 26.211], ["Ti", 2.525, 6.111, 19.082], ["Ti", 8.684, 5.261, 18.072], ["N", 6.397, 3.182, 23.832], ["Ti", 1.308, 6.793, 25.31], ["N", 5.616, 0.416, 23.013], ["N", 8.087, 5.3, 25.563], ["Ti", 3.274, 3.231, 21.168], ["N", 4.615, 4.385, 25.512], ["Ti", 8.596, 2.179, 23.923], ["N", 0.251, 3.801, 22.797], ["Ti", 7.56, 7.791, 19.2], ["N", 8.643, 0.642, 18.908], ["Ti", 0.352, 6.484, 20.957]]}, "run_times": ["r²SCAN relaxation of a bulk crystal, in our DFT code (8 atoms): 12 s on 8 vCPUs (AMD EPYC).", "r²SCAN relaxation of the bulk crystals on their common plane lattice, in our DFT code (8 atoms): 23 s on 16 vCPUs (AMD EPYC).", "melting and quenching of the film with the learned potentials PET-MAD-XS and PET-MAD (230 atoms): 1,348 s on 16 vCPUs (AMD EPYC).", "r²SCAN relaxation of the stack, in our DFT code, 6 runs (230 atoms): 52 to 213 s each on one H200.", "r²SCAN single point, in our DFT code, 7 runs (150 to 230 atoms): 305 to 813 s each on one H200.", "search for the weakest rigid cut with the learned potentials PET-MAD-XS and PET-MAD, 3 runs (230 atoms): 155 to 168 s each on 16 vCPUs (AMD EPYC).", "r²SCAN single point, in our DFT code, 8 runs (80 to 150 atoms): 1,874 to 25,840 s each on 32 vCPUs (AMD EPYC, AMD EPYC 9755, Intel Xeon).", "r²SCAN single point, in our DFT code, 8 runs (80 atoms): 3,219 to 7,804 s each on 16 vCPUs (AMD EPYC, Intel Xeon, Intel Xeon 6975P-C).", "r²SCAN single point, in our DFT code, in which at least one calculation stopped for want of memory: 491 s on 16 vCPUs (AMD EPYC).", "r²SCAN relaxation of one of the parted halves, in our DFT code, 3 runs (80 to 150 atoms): 271 to 401 s each on 32 vCPUs (AMD EPYC, Intel Xeon).", "r²SCAN single point, in our DFT code, in which at least one calculation stopped for want of memory, 2 runs: 9,792 to 9,809 s each on 32 vCPUs (AMD EPYC, Intel Xeon).", "r²SCAN single point, in our DFT code, 7 runs (80 to 150 atoms): 86 to 629 s each on one H100.", "r²SCAN relaxation of one of the parted halves, in our DFT code, 6 runs (80 to 150 atoms): 19 to 72 s each on one H100.", "PBEsol relaxation of a bulk crystal, in our DFT code (8 atoms): 13 s on 16 vCPUs (AMD EPYC).", "PBEsol single point, in our DFT code, 4 runs (150 to 230 atoms): 51 to 79 s each on one H100.", "RPBE relaxation of a bulk crystal, in our DFT code (8 atoms): 17 s on 16 vCPUs (AMD EPYC).", "RPBE single point, in our DFT code, 4 runs (150 to 230 atoms): 54 to 60 s each on one H100.", "r²SCAN relaxation of one of the parted halves, in our DFT code, 3 runs (80 atoms): 140 to 215 s each on 16 vCPUs (AMD EPYC, Intel Xeon).", "PBEsol single point, in our DFT code, 3 runs (80 atoms): 456 to 650 s each on 32 vCPUs (AMD EPYC, Intel Xeon).", "RPBE single point, in our DFT code, 3 runs (80 atoms): 181 to 274 s each on 32 vCPUs (AMD EPYC).", "r²SCAN transmission in our DFT code, 4 runs (406 atoms): 399 to 2,009 s each on one H100.", "PBEsol transmission in our DFT code, 2 runs (406 atoms): 682 to 2,248 s each on one H100.", "LDA transmission in our DFT code, 2 runs (406 atoms): 2,169 to 4,066 s each on one H100.", "transmission in our DFT code, with no result as it ran out of memory: 413 s on one H100.", "r²SCAN transmission in our DFT code, in which at least one calculation stopped for want of memory: 4 s on 32 vCPUs (AMD EPYC)."]}